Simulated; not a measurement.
{"formula": "C16H20Cl2CuN4O10", "space_group": "P-1", "property": "band gap and magnetic moments under pressure", "method": {"name": "r²SCAN+rVV10, from cells of slightly less and more volume with the shape and atoms relaxed, at 0 K", "program": "dft", "known_error": "In our tests of r²SCAN on nine mostly stiff crystals without moments, the gap's dE/d ln V was on average 1.0 eV from the measured one and its dE/dP 7 meV per GPa, though a soft crystal's error per GPa can be many times that, and those tests say nothing of a magnet's slopes."}, "notes": ["Its molecules, chains or layers are only weakly bound to one another, so the modulus, and any slope per GPa, is rough.", "The remaining notes are on the crystal's structure and ground state.", "Without a U, the gap in r²SCAN+rVV10 of a compound with moments on an open d shell can be several times too narrow.", "r²SCAN+rVV10 can choose the wrong magnetic order, or give one to a crystal that really has none."], "caution": "Some of these results are doubtful; see the notes after them.", "values": {"gap_slope_with_pressure_meV_per_GPa": -6.0, "gap_slope_with_log_volume_eV": 0.1, "least_direct_gap_slope_with_log_volume_eV": 0.04, "log_moment_slope_with_log_volume": null, "hydrostatic_bulk_modulus_GPa": 16.9}, "structure": {"cell": {"a": 7.667, "b": 8.016, "c": 8.874, "alpha": 73.62, "beta": 72.94, "gamma": 76.21}, "sites": [["N", "2i", 0.0462, 0.1766, 0.0953], ["N", "2i", 0.28, 0.9443, 0.6292], ["H", "2i", 0.1168, 0.3501, 0.5134], ["H", "2i", 0.1323, 0.5786, 0.202], ["H", "2i", 0.1808, 0.5061, 0.7068], ["H", "2i", 0.2985, 0.2156, 0.4012], ["H", "2i", 0.3231, 0.1363, 0.9784], ["H", "2i", 0.3162, 0.8105, 0.8582], ["H", "2i", 0.3317, 0.9325, 0.5125], ["H", "2i", 0.3458, 0.3241, 0.5311], ["H", "2i", 0.3935, 0.3883, 0.0454], ["H", "2i", 0.3823, 0.6813, 0.7122], ["Cu", "1a", 0, 0, 0], ["C", "2i", 0.0645, 0.5826, 0.7749], ["C", "2i", 0.0922, 0.7278, 0.815], ["C", "2i", 0.1101, 0.4633, 0.1743], ["C", "2i", 0.2166, 0.2182, 0.0491], ["C", "2i", 0.2141, 0.1046, 0.6561], ["C", "2i", 0.2459, 0.2572, 0.5153], ["C", "2i", 0.2539, 0.3597, 0.0873], ["C", "2i", 0.2779, 0.7852, 0.7584], ["O", "2i", 0.1339, 0.133, 0.7941], ["O", "2i", 0.1794, 0.7487, 0.3967], ["O", "2i", 0.3149, 0.8088, 0.1136], ["O", "2i", 0.4226, 0.915, 0.2879], ["O", "2i", 0.4837, 0.6091, 0.2941], ["Cl", "2i", 0.3493, 0.7694, 0.2737]], "relaxed_in": "r²SCAN+rVV10", "starting_structure": "a measured one from the Crystallography Open Database"}, "ground_state": {"method": "r²SCAN+rVV10", "program": "dft", "energy_above_hull_meV_per_atom": 500, "band_gap_eV": 1.77, "magnetic_order": "ferromagnetic", "kind_of_order_is_decided_in_this_method": false}, "notes_on_the_results": {"notes": ["With 2% less and more volume (steps of 0.02 in ln V), and the shape and atoms relaxed, in the same magnetic order, the pressure changes by +0.37 and −0.31 GPa, which is a bulk modulus of 16.9 GPa. Each 1% of volume changes a by 0.42%, b by 0.27% and c by 0.21%, and the angles too.", "The r²SCAN+rVV10 gap changes by −2 meV when squeezed and by +2 meV when stretched, so dE/d ln V is 0.10 eV and dE/dP is −6.0 meV per GPa.", "The least direct gap changes by 0 meV when squeezed and by +1 meV when stretched, so its dE/d ln V is 0.04 eV and its dE/dP is −2.3 meV per GPa.", "The moments are too weak for a slope, at 0.022 μB per atom. From the squeezed cell to the stretched one, the integral of the spin density's size is 0.022, 0.022 and 0.022 μB per atom.", "A slope of under 1 eV in the volume is within the method's error, so even its sign is unsure.", "The remaining notes are on the crystal's structure and ground state.", "The magnetic order is undecided, since the lowest states are too close to rank with confidence. The spins lie 7.7 Å or more apart and hardly couple, so they would be paramagnetic at all but the lowest temperatures."]}, "run_times": {"this_property": ["r²SCAN+rVV10 relaxation in a fixed cell, 11 runs (53 atoms, 80 k-points, spin-polarised): from 49 s (6 steps) to 5.9 min (10 steps) on 16 vCPUs, summing to 39 min.", "r²SCAN+rVV10 single point with band energies, 3 runs (53 atoms, 80 k-points, bands at 81 k-points, spin-polarised): 80 s to 1.7 min each on 16 vCPUs (Intel Xeon), summing to 4.6 min.", "Together these used 12 vCPU-hours."]}}